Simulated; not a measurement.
{"material": "amorphous Si₅₆Mg₄₄ oxide", "nominal_atomic_percent": {"Mg": 17.19, "O": 60.94, "Si": 21.88}, "how_its_cells_were_made": "The learned potential PET-MAD-S 1.6 cooled 6 melts of about 100 atoms (starting temperature 3500 to 4200 K) at 77 to 93 K/ps, with its pressure corrected to DFT's, to 45% of their starting temperature, and then to 300 K in a few ps. VASP, in r²SCAN+rVV10 without spin, then relaxed each glass's atoms and volume at 0 K. Springs kept the hot anions from pairing. So fast a quench leaves more disorder than a real glass has, and the composition may really crystallise or unmix.", "cell": "Number 3 of 6. One cell's values scatter about the glass's.", "atoms_in_the_cell": {"Mg": 18, "O": 62, "Si": 22}, "structure": {"method": "A learned potential's quench, last relaxed in r²SCAN+rVV10 by our DFT code.", "cubic_cell_side_angstrom": 10.713, "positions_angstrom": {"Mg": [[4.78, 8.25, 3.12], [10.35, 5.72, 1.0], [6.1, 0.36, 9.13], [1.44, 7.08, 3.39], [8.33, 8.79, 7.78], [5.82, 1.29, 5.96], [10.03, 9.85, 3.08], [7.71, 6.32, 6.49], [3.47, 9.84, 8.86], [0.79, 8.22, 8.41], [2.8, 3.39, 5.71], [3.9, 6.53, 8.84], [1.39, 4.06, 2.75], [8.42, 1.49, 4.62], [8.85, 10.22, 10.61], [10.49, 3.84, 7.9], [3.16, 7.35, 0.65], [5.25, 9.11, 6.35]], "O": [[4.58, 2.95, 6.29], [3.16, 5.68, 10.41], [0.96, 7.24, 1.25], [5.35, 3.99, 0.25], [0.02, 8.38, 4.14], [1.93, 6.65, 8.06], [9.12, 5.16, 7.5], [10.07, 8.26, 6.93], [8.37, 10.58, 8.62], [9.11, 6.62, 5.05], [6.65, 3.27, 7.66], [7.77, 7.05, 8.43], [5.27, 4.5, 3.41], [7.89, 1.09, 6.43], [6.82, 7.5, 0.9], [6.86, 9.69, 10.26], [5.85, 10.24, 4.79], [8.94, 2.49, 8.38], [10.49, 0.7, 7.36], [6.72, 2.42, 4.37], [7.2, 3.35, 1.91], [4.67, 8.02, 10.04], [3.21, 3.03, 9.91], [9.45, 1.35, 0.45], [8.84, 9.15, 1.65], [9.97, 6.11, 9.88], [4.6, 7.52, 7.33], [4.8, 7.53, 4.86], [2.76, 8.68, 2.98], [7.31, 8.54, 6.05], [4.33, 0.27, 10.23], [1.0, 6.64, 5.6], [2.17, 8.71, 10.21], [3.32, 5.54, 6.05], [2.62, 5.49, 3.55], [3.24, 0.37, 2.05], [6.89, 2.18, 10.05], [8.73, 6.57, 2.3], [7.95, 4.68, 3.97], [1.2, 0.15, 3.71], [2.15, 1.1, 8.58], [4.39, 6.62, 2.03], [3.29, 4.09, 1.66], [8.5, 10.29, 4.2], [5.52, 1.48, 1.45], [7.87, 4.6, 9.7], [1.84, 1.27, 6.0], [5.15, 9.45, 1.48], [7.0, 8.28, 3.39], [1.88, 9.63, 7.47], [5.08, 10.62, 7.55], [0.02, 3.72, 1.27], [2.01, 2.74, 4.02], [4.58, 4.77, 8.38], [5.89, 5.4, 6.23], [0.49, 2.94, 9.52], [10.65, 5.38, 3.26], [10.25, 1.94, 4.58], [0.83, 9.79, 1.58], [10.35, 8.96, 10.0], [1.33, 4.25, 6.82], [1.39, 1.56, 0.49]], "Si": [[8.72, 5.85, 8.94], [5.31, 4.08, 7.18], [8.92, 1.0, 7.63], [5.88, 8.61, 0.18], [10.64, 2.37, 0.39], [7.88, 7.94, 2.03], [1.92, 2.13, 9.78], [4.64, 6.53, 6.06], [0.79, 8.64, 0.37], [1.83, 5.79, 6.73], [2.11, 10.09, 2.59], [7.23, 9.4, 4.63], [1.06, 1.56, 4.55], [6.71, 3.72, 3.45], [4.53, 0.24, 1.09], [3.97, 5.23, 2.71], [10.4, 7.61, 5.5], [9.14, 5.72, 3.66], [1.38, 0.41, 7.31], [6.23, 2.76, 0.77], [7.58, 3.22, 8.96], [3.76, 4.27, 0.07]]}}, "density": {"method": "The volume that VASP's r²SCAN+rVV10 gave after the learned potential's quench.", "known_error": "It was 4% from the measured density (root mean square) in 45 oxide glasses and dense films.", "g_per_cm3": 2.76}, "thermal_conductivity": {"method": "Calculated by the harmonic theory of Allen and Feldman, in r²SCAN+rVV10 without spin, by our plane-wave PAW DFT code. That relaxed the cell's atoms again at its volume, to 0.003 eV/Å, and found its force constants by perturbation theory, at 500 eV and Γ. They were interpolated to 4×4×4 wavevectors, with the long-ranged forces of the Born charges. A mode's diffusivity sums its couplings to the others by the heat flux, and we gave that sum's delta function a Gaussian's standard deviation of 1.4 meV, which is four spacings of the lower half of the modes. The modes have Bose–Einstein statistics, and the structure is frozen at every temperature. Anharmonicity, the long free paths of sound waves, any electrons' heat and a film's interfaces are left out.", "known_error": "It usually reads low, and it failed its check on films. For about 55 bulk oxide glasses at room temperature, it gave a median 0.8 of the measured value, and 0.65 to 1.1 for eight in ten. About a quarter of those were measured as diffusivities, which we multiplied by our own heat capacities. For 19 oxide and nitride films the median was 0.8 too, but that range was 0.5 to 1.6, and it predicted the changes between one laboratory's films no better than assuming none. In–Zn and In–Ga–Zn oxides read 0.45 to 0.75, and no oxide of Hf or Zr could be checked. Other temperatures are nearly unchecked, and the cold values can be much lower still, as Si₃N₄'s was at 100 K.", "at_300_k_w_per_m_k": 1.06, "along_x_y_and_z_at_300_k_w_per_m_k": [1.06, 1.04, 1.08], "by_temperature_w_per_m_k": {"100 K": 0.497, "150 K": 0.724, "200 K": 0.878, "250 K": 0.984, "300 K": 1.06, "400 K": 1.16, "500 K": 1.22, "600 K": 1.26}}, "dielectric_response": {"method": "Perturbation theory in r²SCAN+rVV10 by our DFT code, on a shifted 2×2×2 mesh, with the ions' part from the harmonic modes at Γ. One soft mode can dominate that part in a cell.", "known_error": "These weren't themselves checked against measurements. In 356 oxide cells both constants were a median 2% above those of a method in VASP, whose static constant erred by about 25% against measured oxides. That one was 1.6 to 1.8 times too high for five of nine films with much La or Zr, and only 0.4 to 0.6 of the four highest measured constants, those of Nb₂O₅, SrTa₂O₆, LaLuO₃ and a bismuth borate.", "electronic_dielectric_constant": 2.54, "static_dielectric_constant": 7.71, "mean_born_charges_e": {"Mg": 2.04, "O": -1.68, "Si": 3.08}}, "run_times": ["r²SCAN+rVV10 relaxation, perturbation theory with a field and Allen–Feldman sums in our DFT code (102 atoms): 463 s on 16 vCPUs (AMD EPYC)."]}